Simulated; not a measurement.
{"formula": "CsKFe2Br8", "space_group": "P-1", "property": "effective masses", "method": {"name": "r²SCAN+U+rVV10 without spin–orbit coupling or phonons, as the bare bands' conductivity masses, averaged over each edge's carriers at 300 K", "program": "The DFT code and BoltzTraP2 26.3.1"}, "notes": ["A carrier's mass is the harmonic mean over directions.", "The distance to the next band is the least at one k-point, among the states within 0.1 eV of the edge.", "The moments are held in their order, which a real crystal may have lost at 300 K. Another order, even of nearly the same energy, can halve or double a heavy mass.", "Values are capped at 50 mₑ. A heavier mass is only rough, and the interpolation's noise can make it far too light.", "These masses can depend strongly on the U, and with the same U two codes differed by a quarter in one of our tests. Real carriers in such a crystal may hop as small polarons, which are left out.", "The remaining notes are on the crystal's structure and ground state.", "In our tests on five chlorides and bromides, the gap in r²SCAN with a U was up to 1.5 eV too narrow.", "r²SCAN+U+rVV10 can choose the wrong magnetic order, or give one to a crystal that really has none."], "caution": "Some of these results are doubtful; see the notes after them.", "structure": {"cell": {"a": 6.354, "b": 6.559, "c": 11.255, "alpha": 88.41, "beta": 86.96, "gamma": 71.72}, "sites": [["Cs", "1a", 0, 0, 0], ["K", "1b", 0, 0, 0.5], ["Fe", "2i", 0.4758, 0.4218, 0.2615], ["Br", "2i", 0.139, 0.6332, 0.7391], ["Br", "2i", 0.2896, 0.7942, 0.2607], ["Br", "2i", 0.3813, 0.2708, 0.4397], ["Br", "2i", 0.4068, 0.2732, 0.085]], "relaxed_in": "r²SCAN+U+rVV10 (U = 2.5 eV on Fe)", "starting_structure": "a calculated one from the Alexandria database"}, "values": {"electron_mass_mₑ": 35, "electron_masses_by_direction_mₑ": {"along a": 15, "at 2° from the normal to the ab plane": "over 50", "normal to the ac plane": "over 50"}, "electron_density_of_states_mass_mₑ": 16, "effective_density_of_conduction_states_at_300_K_per_cm3": 1.6e+21, "distance_to_the_next_conduction_band_of_its_spin_eV": 0.0, "hole_mass_mₑ": 4.0, "hole_masses_by_direction_mₑ": {"at 29° from b": 2.2, "at 6° from the normal to the bc plane": 4.9, "at 4° from [011]": 11}, "hole_density_of_states_mass_mₑ": 4.2, "effective_density_of_valence_states_at_300_K_per_cm3": 2.2e+20, "distance_to_the_next_valence_band_of_its_spin_eV": 0.0}, "ground_state": {"method": "r²SCAN+U+rVV10", "program": "dft", "energy_above_hull_meV_per_atom": 36, "magnetic_order": "antiferromagnetic"}, "notes_on_the_results": {"notes": ["Electrons: 14.7 mₑ along a, 78 at 2° from the normal to the ab plane and 260 normal to the ac plane, with a harmonic mean of 35.3. Their density-of-states mass, with all bands and valleys, is 15.7 mₑ. At the edge's own wavevector, the next band of its spin lies 0.04 eV higher. Among the states within 0.1 eV of the edge, that vertical distance falls to zero.", "HSE06 puts a band edge in another valley, so the masses may differ from these.", "The magnetic cell is twice as large as the crystal's primitive cell. That folds the bands, so the next band can be the same one, brought from another wavevector.", "A check of the slopes at some points suggests that the interpolation makes the electrons about 8% too heavy.", "The remaining notes are on the crystal's structure and ground state.", "The crystal's relaxation began in space group C2/m with 12 atoms in the primitive cell, and didn't keep that symmetry."], "on_the_method": {"known_error": "We have no test on magnets or on bands as narrow as its electrons' and holes', whose masses depend strongly on the functional and the U, and whose real carriers often hop as small polarons."}}, "run_times": {"this_property": ["r²SCAN+U+rVV10 single point with band energies, 5 runs (24 atoms, 64 k-points, spin-polarised): from 36 s (bands at 37 k-points) to 2.9 min (bands at 283 k-points) on 16 vCPUs, summing to 9.9 min.", "BoltzTraP2, band interpolation and Boltzmann transport (24 atoms, 44 bands, 524 irreducible k-points): 15 s on 4 vCPUs (AMD EPYC).", "Together these used 2.7 vCPU-hours."]}}